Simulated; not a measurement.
{"formula": "MgZnSe2", "space_group": "Cm", "property": "Seebeck coefficient against doping and temperature", "of": {"carriers": "holes"}, "method": {"name": "Boltzmann equation at a constant relaxation time, on r²SCAN's bands with spin–orbit coupling and without rVV10", "program": "The DFT code and BoltzTraP2 26.3.1"}, "notes": ["BoltzTraP2 interpolated the bands from 229 k-points that symmetry leaves distinct, and misses further points near the edges by about 1 meV.", "Each mass is that of one parabolic band with as many holes and the same conductivity or Seebeck coefficient.", "The values without an axis are for grains of all orientations side by side. In so low a symmetry the axes are the conductivity's principal ones, which are found anew at each doping and temperature.", "While one sign of carrier conducts, the coefficient depends on how the relaxation time changes with energy, and not on its length. The second set of values has scattering in proportion to the density of states, which in doped crystals missed measurements by more, nearly always falling short, and sometimes had the wrong sign.", "Doping only moves the Fermi level in the static crystal's bands, which is crude at 10²¹ per cm³. Phonon drag and polarons are left out, and whether the crystal can be so doped or so heated isn't calculated.", "The remaining notes are on the crystal's structure and ground state.", "The gap in r²SCAN+rVV10 is typically 20 to 30% too narrow, by our tests."], "caution": "Some of these results are doubtful; see the notes after them.", "values": {"net_doping_per_cm3": [1e+18, 1e+19, 1e+20, 1e+21], "seebeck_coefficient_microvolt_per_K": {"300 K": [548, 352, 171, 56], "600 K": [651, 454, 262, 106], "900 K": [714, 516, 321, 149]}, "seebeck_coefficient_with_scattering_by_density_of_states_microvolt_per_K": {"300 K": [470, 278, 115, 20], "600 K": [578, 381, 193, 50], "900 K": [638, 440, 247, 84]}, "seebeck_coefficient_by_axis_microvolt_per_K": {"best conducting": {"300 K": [540, 345, 168, 58], "600 K": [650, 453, 262, 112], "900 K": [719, 521, 326, 158]}, "second": {"300 K": [547, 351, 171, 57], "600 K": [651, 454, 262, 110], "900 K": [717, 519, 324, 153]}, "third": {"300 K": [559, 362, 175, 52], "600 K": [652, 454, 260, 92], "900 K": [704, 506, 309, 129]}}, "conductivity_over_relaxation_time_1e18_per_ohm_m_s": {"300 K": [0.028, 0.28, 2.7, 23], "600 K": [0.025, 0.25, 2.5, 21], "900 K": [0.023, 0.23, 2.2, 20]}, "conductivity_over_relaxation_time_by_axis_1e18_per_ohm_m_s": {"best conducting": {"300 K": [0.033, 0.32, 3.1, 25], "600 K": [0.028, 0.28, 2.8, 24], "900 K": [0.026, 0.26, 2.5, 23]}, "second": {"300 K": [0.028, 0.28, 2.7, 23], "600 K": [0.025, 0.25, 2.5, 22], "900 K": [0.023, 0.23, 2.3, 21]}, "third": {"300 K": [0.023, 0.23, 2.3, 20], "600 K": [0.022, 0.22, 2.1, 18], "900 K": [0.019, 0.19, 1.9, 16]}}, "fermi_level_below_the_valence_band_top_eV": {"300 K": [-0.09, -0.03, 0.04, 0.2], "600 K": [-0.25, -0.13, 0.0, 0.19], "900 K": [-0.44, -0.26, -0.07, 0.16]}, "conductivity_mass_in_electron_masses": {"300 K": [1.0, 1.0, 1.0, 1.2], "600 K": [1.1, 1.1, 1.1, 1.3], "900 K": [1.2, 1.2, 1.3, 1.4]}, "seebeck_mass_in_electron_masses": {"300 K": [1.5, 1.5, 1.6, 1.9], "600 K": [1.7, 1.7, 1.7, 1.9], "900 K": [1.8, 1.8, 1.9, 2.0]}, "highest_power_factor_over_relaxation_time_1e10_W_per_m_K2_s": {"300 K": 8.4, "600 K": 24, "900 K": 44}, "doping_at_that_power_factor_per_cm3": {"300 K": 2e+20, "600 K": 6e+20, "900 K": 1e+21}, "seebeck_coefficient_at_that_power_factor_microvolt_per_K": {"300 K": 118, "600 K": 131, "900 K": 149}, "gap_of_these_bands_eV": 2.44}, "structure": {"cell": {"a": 13.558, "b": 4.078, "c": 7.106, "beta": 99.82}, "sites": [["Mg", "2a", 0, 0, 0], ["Mg", "2a", 0.2461, 0, 0.7402], ["Zn", "2a", 0.4944, 0, 0.492], ["Zn", "2a", 0.7483, 0, 0.2495], ["Se", "2a", 0.1913, 0, 0.0683], ["Se", "2a", 0.4371, 0, 0.8005], ["Se", "2a", 0.6781, 0, 0.5452], ["Se", "2a", 0.932, 0, 0.3161]], "relaxed_in": "r²SCAN+rVV10", "starting_structure": "a calculated one from the Alexandria database"}, "ground_state": {"method": "r²SCAN+rVV10", "program": "dft", "energy_above_hull_meV_per_atom": 26, "magnetic_order": "none"}, "notes_on_the_results": {"notes": ["The bands have a gap of 2.44 eV, against a gap of 2.55 eV without spin–orbit coupling.", "Within 0.3 eV of their top, the valence bands have maxima at Γ (one valley) and at Γ (one valley, 0.02 eV lower).", "The highest power factor is sought among the dopings of 10¹⁷ to 10²¹ per cm³ that give the coefficient the carriers' own sign, and leave the Fermi level within 0.5 eV of the gap. At 900 K it is still rising at one of those limits."], "on_the_method": {"known_error": "In our only tests with gaps over 1 eV in r²SCAN, on three oxides and TiCoSb, whose gaps reach 2.2 eV, it fell short of all 14 measured coefficients, typically by a third."}}, "run_times": {"this_property": ["r²SCAN single point, 2 runs (8 atoms): 10 s (60 k-points) and 20 s (225 k-points) on 4 vCPUs (AMD EPYC).", "r²SCAN single point with band energies, 2 runs (8 atoms, 60 k-points): 9 s (bands at 5 k-points) and 25 s (bands at 108 k-points) on 4 vCPUs (AMD EPYC).", "r²SCAN+SOC single point with band energies, 3 runs (8 atoms, 60 k-points): from 23 s (bands at 64 k-points) to 35 s (bands at 125 k-points) on 16 vCPUs (AMD EPYC), summing to 81 s.", "BoltzTraP2, band interpolation and Boltzmann transport (8 atoms, 16 bands, 229 irreducible k-points): 8 s on 4 vCPUs (AMD EPYC).", "BoltzTraP2, band interpolation and search for valleys (8 atoms, 16 bands, 229 irreducible k-points): 5 s on 4 vCPUs (AMD EPYC).", "Together these used 27 vCPU-minutes."]}}